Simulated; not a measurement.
{"formula": "Ca6GaN5", "space_group": "P6_3/mcm", "property": "point defect", "of": {"defect": "Si on Ga's site"}, "method": {"name": "DD-RSH-CAM supercell at one k-point, with the atoms held where r²SCAN left them after a search in PBEsol, and corrected for its size", "program": "VASP 6.6.1, with our DFT code for the band gap and the permittivities, and pydefect 0.10.1 for the correction", "known_error": "Seventeen donors' levels were 0.19 eV from measured ones on average, but the six deeper than 0.1 eV were 0.4 off and the worst 1.7."}, "notes": ["Charges from +1 to −1 were calculated, in a supercell of 72 atoms whose images lie 10.9 Å apart. There, at one mean-value k-point, away from Γ, VASP relaxed ten defect structures with PBEsol, and then, with r²SCAN, the best at each charge that the defect held. A relaxation stops, often at its first step in the second functional, once it is predicted to gain under 4 meV more in the first or 8 meV in the second, and that gain is counted. One that runs out of steps may have up to 50 meV left. The size correction (after Kumagai and Oba) uses a static permittivity of 13.4 to 14.7 by axis.", "Only the nearest neighbours are listed, so longer bonds may be left out.", "A shallow level's depth isn't the hybrid's own, since the model takes its mass and permittivity from the study in r²SCAN."], "caution": "Some of these results are doubtful; see the notes after them.", "structure": {"cell": {"a": 6.287, "c": 12.131}, "sites": [["Ca", "12k", 0.4099, 0, 0.1228], ["Ga", "2a", 0, 0, 0.25], ["N", "4d", "1/3", "2/3", 0], ["N", "6g", 0.7036, 0, 0.25]], "relaxed_in": "r²SCAN", "starting_structure": "a calculated one from the Materials Project"}, "values": {"host_band_gap_eV": 2.1, "stable_charges": [1, 0], "transition_levels": [{"charges": "+1/0", "above_valence_band_eV": 2.07, "below_conduction_band_eV": 0.03, "kind": "shallow donor"}]}, "ground_state": {"method": "r²SCAN", "program": "our DFT code", "energy_above_hull_meV_per_atom": 0, "magnetic_order": "none"}, "notes_on_the_results": {"notes": ["VASP then ran DD-RSH-CAM on two of the defect's structures and on the perfect cell, with the atoms held. Those are the states that were stable in r²SCAN or might become so, and the hybrid hasn't tested any other charge. The valence-band top is the perfect cell's highest level, moved by r²SCAN's step from its k-point to the true top, and the gap of 2.1 eV is DD-RSH-CAM's by our DFT code. DD-RSH-CAM's share of exact exchange falls from 100% at short range to 20% at long range, which is the inverse of the crystal's electronic permittivity, and is half way between at 0.4 Å.", "As the Fermi level rises through the gap, the defect's charge goes from +1 to 0. (+1/0) is shallow: no deeper state of its electron was found, and a hydrogen-like model with a calculated band mass of 0.39 free-electron masses binds it by roughly 0.026 eV. No negative state was found to be stable in the gap.", "Counting from the valence-band top, the study from r²SCAN's energies, in HSE06's gap of 1.6 eV, has (+1/0) shallow, about 0.026 eV from the conduction-band bottom by a hydrogen-like model.", "At a charge of +1, it has 3 N at 1.69 Å, where Ga had 3 N at 1.86 Å.", "In DD-RSH-CAM some of the charge is in a band at a charge of 0, so that state is left out.", "At a charge of −1 the extra electrons spread widely from each of the search's usual starting structures that settled in PBEsol, whose conduction band lies too low. So four distorted starting structures were relaxed again at a k-point where that band lies 0.57 eV higher. None gave a settled structure with those electrons localised in the gap. A DX centre isn't ruled out.", "These further numbers aren't settled. A state at a charge of 0 isn't counted, since some of the charge is in a band. If it is counted, then by DD-RSH-CAM's own states, at +1 and 0, (+1/0) lies 0.04 eV below the conduction-band bottom. The energy of so spread an electron depends on the cell. At its one k-point, the perfect crystal's lowest empty level lies 0.52 eV above the conduction-band bottom, and the electron gains up to 0.32 eV by exchange with itself.", "The remaining notes are on the crystal's structure and ground state.", "At its size, the gap in r²SCAN is typically 20 to 40% too narrow, by our tests, and can be under half the real one."]}, "run_times": {"this_property": ["Our DFT code, r²SCAN DFPT permittivity and Born charges with their ground state (24 atoms, 75 k-points, further k-points of its own for the field's response): 40 s on 16 vCPUs (AMD EPYC).", "Our DFT code, RPA@r²SCAN dielectric matrix at one q-point with its ground state (24 atoms, 4 k-points, 1,732 empty bands, 150 eV screening cutoff): 57 s on 16 vCPUs (AMD EPYC).", "Our DFT code, DD-RSH-CAM single point (24 atoms, 75 k-points): 1.9 min on 16 vCPUs (AMD EPYC).", "Our DFT code, DD-RSH-CAM's screened stand-in single point with band energies (24 atoms, 75 k-points, bands at 1 k-point): 2.5 min on 16 vCPUs (AMD EPYC).", "Our DFT code, r²SCAN single point (24 atoms, 32 k-points): 11 s on 4 vCPUs (AMD EPYC).", "Our DFT code, HSE06 single point with band energies (24 atoms, 75 k-points, bands at 1 k-point): 2.5 min on 16 vCPUs (AMD EPYC).", "Our DFT code, r²SCAN single point with band energies (24 atoms, 75 k-points, bands at 4 k-points): 15 s on 4 vCPUs (AMD EPYC).", "Our DFT code, r²SCAN DFPT Γ-point phonons, permittivity and Born charges with their ground state (24 atoms, 75 k-points, further k-points of its own for the field's response): 82 s on 16 vCPUs (AMD EPYC).", "pydefect, finite-size charge corrections, 10 runs: 2 to 3 s each on 4 vCPUs, summing to 23 s.", "Its runs, timed or not, include those on the perfect crystal, and the semilocal search for the defect's structures."]}}